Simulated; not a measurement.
{"formula": "Y3Rh4Ga2", "space_group": "C2/m", "property": "optical response and colour of a metal", "method": {"name": "r²SCAN", "program": "dft", "known_error": "In our tests on 21 metals, its reflectance near 633 nm missed the measured one by 4 percentage points in the median, but by 19 to 28 in copper, TiN and AuAl₂, and in an earlier test by 38 in VN."}, "notes": ["The spectrum is that of independent particles, without local fields or spin–orbit coupling. The free electrons' damping isn't calculated, but taken as 0.1 eV. The transitions between bands are smeared by 0.1 eV, and their lifetimes, which would smooth peaks and dips, are left out.", "A reflectance is a flat surface's at normal incidence, and the colour is that of its mirror reflection in daylight. They and ε are means over polarisations. The film is free-standing and has that mean ε, and the sunlight is AM1.5G. The sphere is far smaller than the wavelength, and a value for a range is a mean over photon energy.", "The lowest plasmon is taken as the first energy at which ε₁ rises through zero with an ε₂ under 2, or under 5 if that zero is sharp. The strongest peak of energy loss can lie far higher. Over 8 eV ε₁ often grazes zero, so the plasmon can be many eV wide, and another zero could have counted. Its energy hasn't been tested against measurement."], "values": {"unscreened_plasma_energy_of_free_electrons_eV": 3.9, "least_unscreened_plasma_energy_over_polarisations_eV": 3.14, "polarisation_of_plasmon_and_onset": "in the direction in which the crystal conducts best", "lowest_plasmon_eV": 12.51, "interband_onset_eV": null, "reflectance_percent": {"450 nm": 51, "550 nm": 53, "633 nm": 55, "650 nm": 56}, "permittivity_at_633_nm": {"ε1": -1.3, "ε2": 17}, "interband_ε2": {"0.5 eV": 62, "0.75 eV": 37, "1 eV": 28, "1.25 eV": 26, "1.5 eV": 23, "2 eV": 17, "3 eV": 13, "5 eV": 6.9}, "plasmonic_quality_−ε1/ε2_at_633_nm": 0.08, "colour_CIELAB": {"L*": 78, "a*": 0, "b*": 2, "C*": 2}, "sunlight_absorbed_by_an_opaque_piece_percent": 42, "daylight_through_a_10_nm_film_percent": 26, "width_of_hyperbolic_range_eV": 0.0, "absorption_of_a_small_sphere_in_water_um2_per_um3": {"400 to 700 nm": 16, "700 to 1350 nm": 5.4}, "mean_interband_ε2_from_800_to_2500_nm": 32}, "structure": {"cell": {"a": 9.921, "b": 4.149, "c": 8.548, "beta": 97.4}, "sites": [["Y", "2a", 0, 0, 0], ["Y", "4i", 0.3789, 0, 0.6189], ["Rh", "4i", 0.0938, 0, 0.6342], ["Rh", "4i", 0.2851, 0, 0.9119], ["Ga", "4i", 0.3168, 0, 0.2182]], "relaxed_in": "r²SCAN", "starting_structure": "a calculated one from the Alexandria database"}, "ground_state": {"method": "r²SCAN", "program": "dft", "energy_above_hull_meV_per_atom": 55, "magnetic_order": "none"}, "notes_on_the_results": {"notes": ["The free electrons' plasma energy is 3.90 eV (4.8 along b, 3.5 at 18° from c and 3.1 at 25° from a). The plasmon is given for light polarised in the direction in which the crystal conducts best. With the transitions between bands, the lowest plasmon lies at 12.51 eV, where that polarisation's ε₁ rises through zero and ε₂, with the free electrons' part, is 1.3.", "For light polarised in the direction in which the crystal conducts best, the ε₂ of the transitions between bands is already over 1 at 0.3 eV, the lowest energy that is looked at, so no onset is given. A clear window, in which it stays under 1 just above the plasmon, is looked for only where the plasmon lies under 5 eV.", "At 633 nm, by axis, ε is −8.0 + 14i along b, −2.6 + 22i at 28° from c and 6.5 + 16i at 21° from a. Depending on the polarisation, the reflectance runs from 45 to 62%, a contrast of 17 points.", "The absorption of a small sphere of it in water has no strong, clear peak between 0.5 and 5 eV, but rises to 72 μm² per μm³ by 5 eV. The sphere's plasmon needs ε₁ near −3.5 and a small ε₂.", "From 0.87 eV to 3.30 eV, ε₁ is negative for one polarisation and positive for another. But to count as hyperbolic it has to be larger in size than ε₂ in both, and no such range is 0.05 eV wide. Within that stretch it comes nearest at 2.04 eV, where ε is −6.3 + 14i along b and 6.7 + 16i at 21° from a."]}, "run_times": {"this_property": ["r²SCAN single point with independent-particle optics (9 atoms, 384 k-points, 192-point k-mesh for the optics, 151 bands, k·p interpolation between the k-points): 5.7 min on 4 vCPUs (Intel Xeon)."]}}